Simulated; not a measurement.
{"formula": "Pd2RhO4", "space_group": "C2/m", "property": "plasma frequency and Fermi velocity", "method": {"name": "r²SCAN", "program": "The DFT code and BoltzTraP2 26.3.1", "known_error": "In our tests on 28 metals, its plasma frequencies missed the measured ones by 13% in the median and were mostly too high, most of all in the magnets Fe and FeSn, at 1.7 and 2.6 times the measured."}, "notes": ["BoltzTraP2 interpolated the bands from 704 irreducible k-points. The sums over the Fermi surface are at 300 K, without spin–orbit coupling. The plasma frequency is Drude's, unscreened. All electrons are taken to have one mean free path λ, which isn't calculated. Correlations that make electrons heavier are left out.", "These are the figures of the magnetic order that is given, and can change much with that order.", "The remaining notes are on the crystal's structure and ground state.", "Without a U, r²SCAN can turn an insulating oxide or halide with moments into a metal.", "r²SCAN can give a metal moments that are too large, or that the real one lacks, and can choose the wrong order."], "caution": "The crystal's structure or ground state is in some doubt; see the notes after the results.", "values": {"plasma_frequency_eV": 1.75, "rms_fermi_velocity_1e5_m_per_s": 2.45, "resistivity_times_mean_free_path_1e-16_ohm_m2": 45.2, "lowest_plasma_frequency_eV": 1.13, "highest_plasma_frequency_eV": 2.44, "resistivity_times_mean_free_path_along_best_axis_1e-16_ohm_m2": 25.9, "resistivity_times_mean_free_path_along_worst_axis_1e-16_ohm_m2": 95.3, "spin_polarisation_of_current_percent": -93}, "structure": {"cell": {"a": 12.13, "b": 3.12, "c": 4.374, "beta": 109.97}, "sites": [["Pd", "4i", 0.2945, 0, 0.3422], ["Rh", "2a", 0, 0, 0], ["O", "4i", 0.153, 0, 0.9294], ["O", "4i", 0.4427, 0, 0.7086]], "relaxed_in": "r²SCAN", "starting_structure": "a calculated one from the Alexandria database"}, "ground_state": {"method": "r²SCAN", "program": "dft", "energy_above_hull_meV_per_atom": 109, "magnetic_order": "ferromagnetic", "kind_of_order_is_decided_in_this_method": false}, "notes_on_the_results": {"notes": ["The plasma frequency is 2.44 eV at 24° from c, 1.40 along b and 1.13 at 23° from [101], with a root mean square of 1.75.", "The resistivity times λ is 25.9 × 10⁻¹⁶ Ω m² at 21° from c, 57.7 along b and 95.3 at 20° from [101], with a harmonic mean of 45.2.", "The mean plasma frequency is 0.34 eV for the majority spin and 1.72 eV for the minority spin, which add in squares. In these sums the two spins have 0.06 and 0.15 states per eV and atom, with root-mean-square velocities of 0.87 and 2.85 × 10⁵ m/s. With one relaxation time, the current's spin polarisation is 93%, in favour of the minority spin.", "The remaining notes are on the crystal's structure and ground state.", "The magnetic order is undecided, since the lowest states are too close to rank with confidence.", "The ground state leaves out spin–orbit coupling, which is strong on Rh, and can change or remove the moments, and with them the order and any gap."]}, "run_times": {"this_property": ["r²SCAN single point with band energies, 3 runs (7 atoms, 1,536 k-points, spin-polarised): from 17 s (bands at 264 k-points) to 28 s (bands at 704 k-points) on 16 vCPUs, summing to 71 s.", "BoltzTraP2, band interpolation and Boltzmann transport, 2 runs (7 atoms, 7 bands): 4 s (264 irreducible k-points) and 5 s (704 irreducible k-points) on 4 vCPUs (Intel Xeon).", "Together these used 20 vCPU-minutes."]}}